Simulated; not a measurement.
{"material": "A free film of tetragonal (P4₂/nmc) Hf0.5Zr0.5O2 with (101) faces, 8 layers of cations thick, at its crystal's own lattice, with 4 × (O replaced by 2 F) on each face of the cell", "series": ["A free film of tetragonal (P4₂/nmc) Hf0.5Zr0.5O2 with (101) faces, 8 layers of cations thick, at its crystal's own lattice, with both faces ended alike. What changes is the ending.", "A free film of tetragonal (P4₂/nmc) Hf0.5Zr0.5O2 with (101) faces, at its crystal's own lattice, with 4 × (O replaced by 2 F) on each face of the cell. What changes is the thickness.", "A free film of a compound in the phase tetragonal (P4₂/nmc) with (101) faces, 8 layers of cations thick, at its crystal's own lattice, with 4 × (O replaced by 2 F) on each face of the cell. What changes is the compound.", "A free film of Hf0.5Zr0.5O2 with faces that come from the fluorite cube's {111}, 8 layers of cations thick, at its crystal's own lattice, with 4 × (O replaced by 2 F) on each face of the cell. What changes is the phase and its face."], "method": "Plane-wave PAW DFT in VASP 6.6.1, with static nuclei and a 600 eV cutoff, on a neutral periodic film of Hf16Zr16O56F16 with 14 Å of vacuum and a dipole correction. It was cut from the crystal's r²SCAN+rVV10 structure (indexed on a cell of 3.580, 3.580 and 5.181 Å at 90.0°, 90.0° and 90.0°), with a face of 7.159 × 7.243 Å at 60.4°. Hf and Zr fill alternate planes, which cross the film. Energies are on a 1×2 k-mesh that is shifted off Γ. Levels are on a 2×2 one with Γ, which can miss a band's edge, and so are HSE06's energies, as differences from r²SCAN+rVV10's. One-shot HSE06 is HSE06's energy and levels on r²SCAN+rVV10's orbitals, without self-consistency. There is no vibrational energy, substrate or electrode. The learned potential PET-MAD, with an electrostatic term of ours, relaxed 1398 arrangements of a face on 1 cut of the crystal, with the inside held, and then 90 whole films. It also relaxed 35 starts made from the forms that like films take at another thickness or strain, in a smaller cell or in a like compound, or from its own with Hf and Zr exchanged. This film comes from such a start. With steps from PET-MAD, r²SCAN+rVV10 relaxed 16 structures, and this is the lowest that keeps the phase. The others ended -0.02, -0.03, +0.24, -0.24, +0.26, +0.31, +0.42, +0.46, -0.48, -0.85, -0.85, -0.88, -0.88, +1.04 and +1.08 eV from it. One that only DFT keeps may have little or no barrier against leaving its phase. No larger cell was searched, and no other phase unless this film or a like one fell into it. Every atom was free, with no symmetry. The other functionals' values are single points on that structure and on its crystal's. By our own marks, a film keeps its phase if at most a twentieth of its middle layers' bonds break, as few are new, and as vectors they lie within 0.3 Å of the crystal's on average, and keep 40% of the differences between their lengths. A bond that moves by over 1.2 Å counts as broken.", "known_errors": ["We have no measured energy for this sort of ending.", "The crystals' ionisation energies in HSE06, one-shot or self-consistent, against 9 from photoemission on oxides and GaN: 7% off on average (our mark is 10%), and 3 are too large in size; the changes between them are 71% off (mark 50%), and 24 of 27 go the right way. This missed our marks.", "A search with twice the effort, from another seed, found a lower form, by over 0.02 J/m², in 3 of 34 films with an ending or moved ions that keep their phase. The largest gain was 0.09 J/m², or 8% of their mean surface energy.", "The records give the forms so found, but a film with no such start may have missed as much.", "In PBEsol, Quantum ESPRESSO's energies for each area differ from VASP's by 1.1% on average, in 82 of our bare films.", "On average over the 306 of our bare Hf0.5Zr0.5O2 films that had both, one-shot HSE06 differs from self-consistent HSE06 by 0.2% in the energy for each area, +0.05 eV (+0.6%) in the ionisation energy and +0.13 eV (+2.4%) in the gap."], "doubts": ["It was cut through a plane of cations, which left at least one face grooved or stepped, with its outer plane only partly filled. Its layers here are equal groups of cations in order of their heights as cut, and one may span two planes.", "Some of these results are doubtful; see the notes after them."], "thickness_at_the_crystal's_density_nm": 2.36, "r²SCAN+rVV10_phase": "Of the 176 bonds that its middle has as cut, it has broken 2, and it has made 0 new. As vectors they lie 0.07 Å from the crystal's, and have 99% of the differences between their lengths. The coordination there is 6.8. So it keeps its phase. It is only metastable, as another film that was found lies 0.88 eV a cell (28 meV per cation) lower in r²SCAN+rVV10, at the same lattice. Of the 160 bonds that that one's middle has as cut, it has broken 19, and it has made 0 new. As vectors they lie 0.40 Å from the crystal's, and have 124% of the differences between their lengths. The coordination there is 6.4. So it has left its phase, as it was cut. Of the compound's crystals that we calculated, each turned and strained to fit, the nearest to its middle is tetragonal (P4₂/nmc), with the atoms a root-mean-square 0.32 Å off, and the next is polar orthorhombic (Pca2₁), at 0.34 Å. That is no close fit.", "energies": {"about": "The film's energy over that of its crystal and the gases, for the area of its two faces, so it's their mean. The cell takes up 16 HF and gives off 8 H2O, as free molecules at 0 K.", "surface_energy_J_per_m2": {"r²SCAN+rVV10": -1.046, "r²SCAN": -1.239, "PBEsol": -1.014, "LDA": -1.117, "one-shot HSE06": -1.136}, "the_compound's_usual_phase": "monoclinic (P2₁/c)", "the_film's_energy_over_that_phase's_crystal_and_the_gases_meV_per_cation": {"r²SCAN+rVV10": -89.1, "r²SCAN": -103.7, "PBEsol": -71.7, "LDA": -111.8, "one-shot HSE06": -73.9}, "its_own_crystal's_part_of_that_meV_per_cation": {"r²SCAN+rVV10": 94.9, "r²SCAN": 114.1, "PBEsol": 106.6, "LDA": 84.7, "one-shot HSE06": 125.9}, "coverage": "8.87 × (O replaced by 2 F) per nm²", "energy_of_the_change_from_the_bare_film_eV": {"for": "each (O replaced by 2 F)", "r²SCAN+rVV10": -1.797, "r²SCAN": -1.77, "PBEsol": -1.569, "LDA": -1.799, "one-shot HSE06": -1.628, "methods_agree_on_the_sign": "yes"}}, "r²SCAN+rVV10_stress": {"about": "The film's stress beyond its crystal's, as the mean of its two faces. It's positive where a face would shrink, and x is along the cell's first axis.", "surface_stress_N_per_m": {"xx": -1.34, "yy": -2.6, "xy": -0.56}}, "levels_eV": {"the_top's_vacuum_over_the_bottom's": {"r²SCAN+rVV10": 0.01, "r²SCAN": 0.01, "PBEsol": 0.01, "LDA": 0.0}, "about_the_edges": "Against the vacuum beside each face. The film's own edges are its last filled and first empty levels, wherever in the film they lie. The crystal's edges are those of the bulk, placed by the mean potential at the middle layers' cations, so they leave out surface states and confinement.", "the_film's_own_edges": {"r²SCAN+rVV10": {"top": {"ionisation_energy": 9.06, "electron_affinity": 4.15}, "bottom": {"ionisation_energy": 9.05, "electron_affinity": 4.14}, "gap": 4.91}, "one-shot HSE06": {"top": {"ionisation_energy": 9.77, "electron_affinity": 3.64}, "bottom": {"ionisation_energy": 9.77, "electron_affinity": 3.63}, "gap": 6.13}}, "the_crystal's_edges": {"r²SCAN+rVV10": {"top": {"ionisation_energy": 9.07, "electron_affinity": 4.25}, "bottom": {"ionisation_energy": 9.07, "electron_affinity": 4.24}, "gap": 4.82}, "one-shot HSE06": {"top": {"ionisation_energy": 9.77, "electron_affinity": 3.74}, "bottom": {"ionisation_energy": 9.77, "electron_affinity": 3.73}, "gap": 6.03}}, "change_in_the_crystal's_ionisation_energy_from_the_bare_film_as_the_faces'_mean": {"r²SCAN+rVV10": 1.45, "one-shot HSE06": 1.45, "methods_agree_on_the_sign": "yes"}}, "r²SCAN+rVV10_structure": {"about": "Coordinations are Hoppe's effective ones, with their weighted bond lengths. An anion's charge is Bader's, with its hydrogens'. A face's anions are those down to 1.2 Å under its outer layer of cations.", "space_group_within_0.05_A": "P1", "its_cut_leaves_two_like_faces": true, "the_crystal": {"coordination": 6.7, "bond_A": 2.15, "bader_charge_e": 2.68, "anions": ["8 O on 4 cations at 2.22 Å, -1.34 e"]}, "layers_of_cations_from_the_top": {"coordination": [6.2, 6.7, 6.8, 6.8, 6.8, 6.9, 6.9, 6.2], "bond_A": [2.071, 2.136, 2.153, 2.153, 2.153, 2.155, 2.146, 2.08], "bader_charge_e": [2.73, 2.69, 2.68, 2.69, 2.69, 2.69, 2.69, 2.74]}, "each_face's_anions_and_any_foreign_ones_inside": {"top": ["2 F on 1 cation at 1.89 Å, -0.67 e", "5 F on 2 cations at 2.13 Å, -0.75 e", "1 F on 3 cations at 2.18 Å, -0.78 e", "3 O on 3 cations at 2.09 Å, -1.27 e", "1 O on 4 cations at 2.20 Å, -1.33 e"], "bottom": ["2 F on 1 cation at 1.89 Å, -0.66 e", "5 F on 2 cations at 2.13 Å, -0.75 e", "1 F on 3 cations at 2.19 Å, -0.77 e", "2 O on 3 cations at 2.08 Å, -1.27 e", "2 O on 4 cations at 2.24 Å, -1.32 e"]}, "cell_A": [[7.159, 0.0, 0.0], [3.58, 6.297, 0.0], [0.0, 0.0, 40.8]], "fractional_positions": {"F": "0.5302 0.1344 0.8280; 0.0164 0.7569 0.8192; 0.1227 0.2973 0.8122; 0.6368 0.7875 0.7904; 0.2340 0.9968 0.7689; 0.7034 0.0928 0.7664; 0.8486 0.4123 0.7614; 0.9553 0.1041 0.7220; 0.6084 0.2627 0.2757; 0.7340 0.9644 0.2343; 0.8534 0.2842 0.2336; 0.3324 0.3622 0.2310; 0.9344 0.5777 0.2051; 0.4478 0.0639 0.1862; 0.5552 0.6060 0.1838; 0.0369 0.2071 0.1720", "Zr": "0.9721 0.5871 0.7885; 0.2967 0.9165 0.7167; 0.7551 0.9592 0.7149; 0.1049 0.2839 0.6451; 0.6060 0.2753 0.6430; 0.4445 0.6066 0.5716; 0.9466 0.6010 0.5715; 0.7849 0.9289 0.4995; 0.2846 0.9276 0.4994; 0.1244 0.2514 0.4275; 0.6226 0.2519 0.4269; 0.9610 0.5757 0.3565; 0.4613 0.5788 0.3549; 0.8078 0.8999 0.2840; 0.2905 0.9049 0.2819; 0.1397 0.2430 0.2127", "Hf": "0.4245 0.1173 0.7863; 0.2679 0.4635 0.7184; 0.7545 0.4504 0.7133; 0.1057 0.7741 0.6433; 0.6037 0.7863 0.6430; 0.9463 0.1061 0.5721; 0.4455 0.1045 0.5709; 0.2844 0.4298 0.4994; 0.7853 0.4276 0.4991; 0.6211 0.7560 0.4273; 0.1246 0.7513 0.4270; 0.9596 0.0810 0.3555; 0.4620 0.0749 0.3537; 0.8070 0.4052 0.2845; 0.2749 0.4359 0.2827; 0.6071 0.7854 0.2114", "O": "0.2761 0.4154 0.7681; 0.9480 0.7032 0.7426; 0.4458 0.6275 0.7342; 0.4394 0.0905 0.7299; 0.5863 0.3004 0.7004; 0.0657 0.3680 0.7002; 0.6388 0.7532 0.6955; 0.1299 0.7527 0.6934; 0.2743 0.9880 0.6670; 0.7629 0.9748 0.6640; 0.7796 0.4177 0.6593; 0.2897 0.4232 0.6554; 0.9221 0.6414 0.6293; 0.4219 0.6552 0.6287; 0.9681 0.0761 0.6227; 0.4633 0.0777 0.6213; 0.0972 0.3050 0.5933; 0.6008 0.3070 0.5929; 0.1257 0.7406 0.5863; 0.6277 0.7426 0.5860; 0.2632 0.9688 0.5572; 0.7637 0.9721 0.5571; 0.2994 0.4017 0.5498; 0.8010 0.4008 0.5497; 0.4351 0.6296 0.5209; 0.9351 0.6298 0.5208; 0.4662 0.0642 0.5143; 0.9663 0.0664 0.5137; 0.6010 0.2938 0.4851; 0.1038 0.2937 0.4849; 0.1377 0.7250 0.4777; 0.6366 0.7251 0.4776; 0.7733 0.9534 0.4487; 0.2723 0.9527 0.4486; 0.8062 0.3863 0.4421; 0.3034 0.3918 0.4416; 0.4433 0.6173 0.4128; 0.9383 0.6177 0.4127; 0.9739 0.0497 0.4056; 0.4754 0.0491 0.4054; 0.1156 0.2764 0.3767; 0.6059 0.2774 0.3762; 0.1456 0.7075 0.3708; 0.6400 0.7204 0.3693; 0.2731 0.9395 0.3413; 0.7870 0.9403 0.3402; 0.8102 0.3791 0.3352; 0.3106 0.3758 0.3324; 0.9378 0.5994 0.3047; 0.4577 0.6036 0.3038; 0.4945 0.0081 0.2995; 0.9695 0.0621 0.2976; 0.1247 0.2718 0.2699; 0.1285 0.7261 0.2656; 0.6617 0.6789 0.2580; 0.3030 0.9439 0.2319"}}, "notes_on_the_results": {"doubts": ["Any faces with which it leaves its phase are passed over, so its faces needn't be those that it has at other thicknesses.", "It lies on another cut of the crystal than the one that breaks the fewest bonds, on which it ended higher or left its phase. Like films may lie on either cut, and a difference between them can be mainly due to that.", "The bare film that its change counts from lies on another cut of the crystal, so that change includes rearranging the film from one cut to the other.", "No barrier towards the lower film was calculated, so this one may only rest on a shoulder on the way there."]}, "run_times": ["a crystal's r²SCAN+rVV10 relaxation in VASP, with steps from PET-MAD, 5 runs (12 to 24 atoms): 246 to 776 s each on 16 vCPUs (AMD EPYC, Intel Xeon).", "a search of the faces with the learned potential PET-MAD, 5 runs (96 to 104 atoms): 295 to 1,012 s each on 16 vCPUs (AMD EPYC, Intel Xeon).", "a film's r²SCAN+rVV10 relaxation in VASP, with steps from PET-MAD, 46 runs (96 to 104 atoms): 544 to 7,470 s each on 32 vCPUs (AMD EPYC, Intel Xeon).", "relaxations with the learned potential PET-MAD, 7 runs (96 to 104 atoms): 83 to 182 s each on 8 vCPUs (AMD EPYC, Intel Xeon).", "a film's single points in VASP, in r²SCAN+rVV10, r²SCAN, PBEsol and the LDA, with Bader's charges by critic2, 2 runs (96 to 104 atoms): 1,713 to 3,027 s each on 32 vCPUs (AMD EPYC).", "a film's one-shot HSE06 single point in VASP, after one in r²SCAN+rVV10, 2 runs (96 to 104 atoms): 2,982 to 3,105 s each on 32 vCPUs (AMD EPYC, Intel Xeon).", "a crystal's single points in VASP, in r²SCAN+rVV10, r²SCAN, PBEsol and the LDA, with Bader's charges by critic2 (12 atoms): 261 s on 8 vCPUs (AMD EPYC).", "a crystal's one-shot HSE06 single point in VASP, after one in r²SCAN+rVV10, 3 runs (12 atoms): 203 to 313 s each on 8 vCPUs (AMD EPYC).", "a crystal's single points in VASP, in r²SCAN+rVV10, r²SCAN, PBEsol and the LDA, with Bader's charges by critic2, 2 runs (12 atoms): 192 to 322 s each on 16 vCPUs (AMD EPYC).", "a molecule's r²SCAN+rVV10 relaxation in VASP, and its single points in the other functionals, 2 runs (2 to 3 atoms): 457 to 496 s each on 16 vCPUs (AMD EPYC)."]}